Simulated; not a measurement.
{"formula": "Ba3La4O9", "space_group": "R3", "property": "surface energy and band edges", "of": {"face": "(0 2 -2 7)", "terminations": ["2 O (out of Ba2LaO2), with La (out of La2O) at 0.22 Å, BaLa (out of BaLaO2) at 0.35 Å and O at 0.57 Å beneath it as cut", "2 O (out of BaLaO2), with LaO (out of La2O) at 0.22 Å, Ba2La (out of Ba2LaO2) at 0.42 Å and O at 0.64 Å beneath it as cut"]}, "method": {"name": "r²SCAN on a slab", "program": "dft"}, "notes": ["Those differ slightly, which adds to the error of any difference between the runs, and can by itself fail a check.", "The cut isn't flat, but goes round some atoms.", "The cut breaks 7.8 Ba–O (2.60 to 3.22 Å) and 6.4 La–O (2.32 to 2.39 Å) bonds per nm², for the two new faces together.", "The slab's two sides differ, so its energy and stress are their means, and any pair of numbers is in the order of the terminations.", "The slab is bare and stoichiometric. A learned potential (PET-OMat) chose its cut.", "The remaining notes are on the crystal's structure and ground state.", "The gap in r²SCAN is typically 20 to 30% too narrow, by our tests."], "caution": "Some of these results are doubtful; see the notes after them.", "structure": {"cell": {"a": 6.364, "c": 27.08}, "sites": [["Ba", "3a", 0, 0, 0], ["Ba", "3a", 0, 0, 0.1722], ["Ba", "3a", 0, 0, 0.5729], ["La", "3a", 0, 0, 0.305], ["La", "3a", 0, 0, 0.4324], ["La", "3a", 0, 0, 0.7401], ["La", "3a", 0, 0, 0.8691], ["O", "9b", 0.0183, 0.6154, 0.0333], ["O", "9b", 0.0732, 0.3376, 0.92], ["O", "9b", 0.0776, 0.7357, 0.4791]], "relaxed_in": "r²SCAN", "starting_structure": "a calculated one from the Alexandria database", "slab": {"atoms": 128, "thickness_A": 18.0, "surface_cell": {"a": 6.36, "b": 22.39, "gamma": 81.8}}}, "values": {"mean_surface_energy_J_per_m2": null, "ionisation_energy_eV": null, "electron_affinity_eV": null}, "ground_state": {"method": "r²SCAN", "program": "dft", "energy_above_hull_meV_per_atom": 55, "magnetic_order": "none"}, "notes_on_the_results": {"notes": ["As cut, the slab has an electric field inside, from a polar cut or from charge that passes between its sides, and it wasn't relaxed. Another termination of this face needn't have one. Such a field tilts a slab's levels, and makes its energy depend on its thickness. So its figures are unreliable, and none is given as a value."], "on_the_method": {"known_error": "None applies, since it gives no value."}}, "run_times": {"this_property": ["The learned potential PET-OMat, first guess at the structure, which DFT may not use (16 atoms): 8 s on 4 vCPUs (Intel Xeon).", "The learned potential PET-OMat, screening and relaxations of candidate slabs, 6 runs (at most 128 atoms): from 1.7 min (1 face) to 11 min (15 faces) on 16 vCPUs (AMD EPYC), summing to 26 min.", "r²SCAN single point, 2 runs (48 atoms, cell with vacuum): 77 s (16 k-points) and 3.3 min (81 k-points) on 16 vCPUs (AMD EPYC).", "r²SCAN single point, 4 runs (16 atoms): from 25 s (48 k-points) to 35 s (60 k-points) on 4 vCPUs (AMD EPYC), summing to 1.9 min.", "r²SCAN single point, 20 runs: from 20 s (32 atoms, 30 k-points) to 8.6 min (96 atoms, 30 k-points, cell with vacuum) on 16 vCPUs (AMD EPYC), summing to 54 min.", "r²SCAN single point, 3 runs (cell with vacuum): from 7.2 min (128 atoms, 27 k-points) to 8.7 min (160 atoms, 25 k-points) on 32 vCPUs (AMD EPYC), summing to 24 min.", "r²SCAN single point (16 atoms, 648 k-points): 53 s on 16 vCPUs (AMD EPYC).", "r²SCAN single point, 3 runs: from 12 s (16 atoms, 44 k-points) to 70 s (32 atoms, 28 k-points) on 4 vCPUs, summing to 1.9 min.", "r²SCAN single point with band energies (16 atoms, 25 k-points, bands at 1 k-point): 10 s on 4 vCPUs (AMD EPYC).", "HSE06 single point with band energies (16 atoms, 25 k-points, bands at 2 k-points): 17 s on 16 vCPUs (AMD EPYC).", "Together these used 36 vCPU-hours.", "These runs were for 11 cuts of its faces together."]}}